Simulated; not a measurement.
{"formula": "Pt2AuZn2", "space_group": "P4/mbm", "property": "relaxed structure and formation energy", "method": {"name": "r²SCAN", "program": "our DFT code", "known_error": "On alloys and other crystals with few anions or none in our tests, it missed measured formation enthalpies by 0.05 eV per atom and volumes by 1.5% on average. Its competing phases and elements may have used any of our builds. Put on one zero, their energies agreed within 0.13 meV per atom in nine of ten, but about one magnetic run in fifty ended in another state."}, "notes": ["A learned potential took the relaxation's first steps, and DFT finished it. No distortion of lower symmetry was looked for, except any that an order of spins or orbitals brings, so the crystal may be unstable against one.", "The values with spin–orbit coupling rest on a further run, with no atom moved. All the others leave it out. In our tests on six compounds, our DFT code and VASP differed by 0.01 eV per atom on average in the coupling's effect on the formation energy.", "The hull is built from a list of measured and predicted phases of these elements, in the same method. Most of those were relaxed by a learned potential and then loosely by DFT, which in a few left the potential's cell as it was.", "In our tests the cohesive energies of 22 transition metals missed by 0.4 eV per atom on average, and a compound carries its elements' errors in proportion.", "The states at the Fermi level are averaged over about 0.1 eV.", "The formation energy is relative to fcc Pt, fcc Au and hcp Zn.", "Our list of phases has no other structure of this formula, so none was compared."], "values": {"formation_energy_eV_per_atom": -0.415, "energy_above_hull_meV_per_atom": 91, "cohesive_energy_eV_per_atom": 3.96, "band_gap_eV": 0.0, "states_at_fermi_level_per_eV_per_atom": 0.26, "unenhanced_sommerfeld_coefficient_mJ_per_K2_per_mol_of_atoms": 0.61, "density_g_per_cm3": 15.42, "volume_Å3_per_atom": 15.46, "magnetic_order": "none", "formation_energy_with_spin_orbit_eV_per_atom": -0.387, "band_gap_with_spin_orbit_eV": 0.0, "states_at_fermi_level_with_spin_orbit_per_eV_per_atom": 0.28, "dimensions_of_bonding": 3, "is_polar": false, "nearest_neighbours_Å": {"Pt–Zn": 2.54, "Au–Au": 2.84}, "neighbours": {"Pt": "6 Zn (2 at 2.54 and 4 at 2.62 Å), 3 Pt (2 at 2.84 and 1 at 2.89 Å) and 2 Au at 2.86 Å", "Au": "2 Au at 2.84 Å, 4 Pt at 2.86 Å and 8 Zn at 3.12 Å", "Zn": "6 Pt (2 at 2.54 and 4 at 2.62 Å), 2 Zn at 2.84 Å and 4 Au at 3.12 Å"}, "lowest_mixture_of_other_formulas": [{"formula": "PtZn", "space_group": "P4/mmm", "share_of_atoms": 0.8, "formation_energy_eV_per_atom": -0.632, "structure_is_from": "the Materials Project"}, {"formula": "Au", "share_of_atoms": 0.2}], "energy_above_that_mixture_meV_per_atom": 91}, "structure": {"cell": {"a": 7.378, "c": 2.84}, "sites": [["Pt", "4g", 0.1386, 0.6386, 0], ["Au", "2a", 0, 0, 0], ["Zn", "4h", 0.3406, 0.8406, 0.5]], "relaxed_in": "r²SCAN", "before_relaxation": {"source": "a calculated one from the Alexandria database", "space_group": "P4/mbm", "cell": {"a": 7.436, "c": 2.884}, "sites": [["Pt", "4g", 0.1379, 0.6379, 0], ["Au", "2a", 0, 0, 0], ["Zn", "4h", 0.3396, 0.8396, 0.5]]}}, "notes_on_the_results": {"notes": ["No lower state came from starting with parallel spins."]}, "run_times": {"relaxation_and_ground_state": ["The learned potential PET-MAD, first guess at the structure, which DFT may not use (10 atoms): 16 s on 4 vCPUs (AMD EPYC).", "Our DFT code, r²SCAN single point, 5 runs (10 atoms): from 7 s (192 k-points, light settings) to 15 s (550 k-points) on 4 vCPUs (AMD EPYC), summing to 56 s.", "Our DFT code, r²SCAN relaxation (10 atoms, 252 k-points, 5 steps): 14 s on 4 vCPUs (AMD EPYC).", "Our DFT code, r²SCAN relaxation (10 atoms, 550 k-points, 4 steps): 7 s on 16 vCPUs (AMD EPYC).", "Our DFT code, r²SCAN single point with band energies (10 atoms, 288 k-points, bands at 168 k-points): 9 s on 16 vCPUs (AMD EPYC).", "Our DFT code, r²SCAN single point with density of states (10 atoms, 162 k-points, 1,296-point k-mesh for the density of states): 20 s on 4 vCPUs (AMD EPYC).", "Our DFT code, r²SCAN+SOC single point with density of states (10 atoms, 162 k-points, 1,296-point k-mesh for the density of states): 19 s on 16 vCPUs (AMD EPYC).", "Together these used 16 vCPU-minutes."]}}